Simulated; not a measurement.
{"formula": "ZnSnO3", "space_group": "R-3", "property": "infrared spectrum", "method": {"name": "r²SCAN, from the harmonic vibrations at Γ and the Born charges", "program": "dft", "known_error": "In our tests of r²SCAN on 200 measured infrared and Raman lines of 41 crystals, half of the frequencies were within 1.6% and nine in ten within 7%, soft ones worst, but no intensity was compared with a measurement."}, "notes": ["By symmetry, the optical modes are 5Ag + 5Eg, seen in Raman spectra alone; and 4Au + 4Eu, seen in infrared spectra alone.", "The lines are at their harmonic, transverse frequencies. Stability away from Γ wasn't calculated. Only some are described one by one, mostly the strongest. Intensities are areas, averaged over directions and for a mole of the formula as it's written. A relative one has the largest as 100, and is null where symmetry forbids the line. Brackets give the direction of the field that is absorbed. Only the main shares of the kinetic energy are given. A line with no motion named may still stretch bonds.", "The values leave out spin–orbit coupling.", "The remaining notes are on the crystal's structure and ground state.", "A real form can lie above another if it is made at high pressure or temperature. DFT can also misrank two forms, as r²SCAN puts rutile above anatase, and hcp Co above bcc.", "The gap of an oxide of Zn, Cd, In or tetravalent Sn in r²SCAN is often half the real one."], "caution": "The crystal's structure or ground state is in some doubt; see the notes after the results.", "structure": {"cell": {"a": 5.299, "c": 14.06}, "sites": [["Zn", "6c", 0, 0, 0.1352], ["Sn", "6c", 0, 0, 0.3503], ["O", "18f", 0.0074, 0.3061, 0.2519]], "relaxed_in": "r²SCAN", "starting_structure": "a calculated one from the Materials Project"}, "values": {"infrared_active_lines": 8, "strongest_line_cm-1": 457, "its_intensity_km_per_mol": 1126, "total_intensity_km_per_mol": 3253, "highest_polar_longitudinal_frequency_cm-1": 649, "lines": [{"frequency_cm-1": 118, "symmetry": "Ag", "relative_intensity": null, "raman_active": true, "kinetic_energy": "Zn 68%, Sn 30%"}, {"frequency_cm-1": 168, "symmetry": "Au (∥ c)", "relative_intensity": 29, "raman_active": false, "kinetic_energy": "Zn 63%, O 30%", "motion": "stretches Zn–O"}, {"frequency_cm-1": 174, "symmetry": "Eu (⊥ c)", "relative_intensity": 5, "raman_active": false, "kinetic_energy": "Zn 68%, Sn 28%"}, {"frequency_cm-1": 306, "symmetry": "Eu (⊥ c)", "relative_intensity": 70, "raman_active": false, "kinetic_energy": "O 89%", "motion": "stretches Zn–O"}, {"frequency_cm-1": 331, "symmetry": "Au (∥ c)", "relative_intensity": 20, "raman_active": false, "kinetic_energy": "O 59%, Sn 33%"}, {"frequency_cm-1": 457, "symmetry": "Eu (⊥ c)", "relative_intensity": 100, "raman_active": false, "kinetic_energy": "O 91%", "motion": "stretches Sn–O and Zn–O"}, {"frequency_cm-1": 499, "symmetry": "Au (∥ c)", "relative_intensity": 38, "raman_active": false, "kinetic_energy": "O 91%", "motion": "stretches Sn–O and Zn–O"}, {"frequency_cm-1": 519, "symmetry": "Eu (⊥ c)", "relative_intensity": 26, "raman_active": false, "kinetic_energy": "O 96%", "motion": "stretches Sn–O"}, {"frequency_cm-1": 633, "symmetry": "Ag", "relative_intensity": null, "raman_active": true, "kinetic_energy": "O 100%", "motion": "stretches Sn–O and Zn–O"}], "all_absorbing_lines_cm-1": [168, 174, 306, 331, 457, 499, 519, 595], "their_relative_intensities": [29, 5, 70, 20, 100, 38, 26, 1]}, "ground_state": {"method": "r²SCAN", "program": "dft", "energy_above_hull_meV_per_atom": 55, "magnetic_order": "none"}, "notes_on_the_results": {"notes": ["The Born charges, as means over directions and each element's atoms, are 2.48 for Zn, 3.94 for Sn and −2.14 for O.", "The remaining notes are on the crystal's structure and ground state.", "Another structure of this formula, one from the Materials Project in space group R3c, lies 23 meV per atom below the crystal."]}, "run_times": {"this_property": ["r²SCAN DFPT Γ-point phonons, permittivity and Born charges with their ground state (10 atoms, 5×5×5 k-mesh, 6×6×6 k-mesh for the field's response in a reduced basis): 4.9 min on 16 vCPUs (Intel Xeon)."]}}